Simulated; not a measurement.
{"step": "H in the O vacancy → the vacancy + H on a nearby anion, in a cell of charge +1", "site": "a vacancy of O", "place": "2.7 Å into the amorphous HfO₂ from interface 1, amorphous HfO₂ under amorphous SiO₂", "stack": "amorphous HfO₂ on amorphous SiO₂", "series": ["the reactions of one O vacancy (at O80, a vacancy of O) in a stack of amorphous HfO₂ on amorphous SiO₂, by the reagent", "the step H in the O vacancy → the vacancy + H on a nearby anion, in a cell of charge +1, at the O vacancy of amorphous HfO₂ in a stack of amorphous HfO₂ on amorphous SiO₂, by its depth at interface 1, amorphous HfO₂ under amorphous SiO₂", "H in the O vacancy → the vacancy + H on a nearby anion, in a cell of charge +1, at the vacancy that O80 leaves in a stack of amorphous HfO₂ on amorphous SiO₂, and in stacks of the same bonding, by the share of Zr among Hf and Zr"], "model": "The clean cell has 225 atoms and is 11.0 × 11.0 Å in the plane. It repeats 12 Å of amorphous HfO₂ and 12 Å of amorphous SiO₂, with no vacuum. The periodic stack has 12 Å of amorphous HfO₂ and 12 Å of amorphous SiO₂, with two abrupt interfaces and no hydrogen. Both glasses were melted and quenched together, with walls to keep their cations from mixing, on the learned potential NEP89, and then annealed on the learned potential PET-MAD, while a restraint kept the layers from polarising along the normal. This one was chosen from 12 that r²SCAN relaxed, by their energies, gaps, built-in fields and odd coordinations. r²SCAN aged it by keeping whichever of 441 local disturbances lowered it, and relaxed its atoms and its period at a fixed area. It is one model of many possible local structures.", "method": "Plane-wave PAW DFT in our DFT code, with waves that fade out about a cutoff of 510 eV and end at 561, the one k-point (¼, ¼, ¼) and 0.01 eV of Gaussian smearing. A model of springs sketched routes for this step, with its possible partners and the sides from which they meet. A learned potential followed those, and proposed 4 routes. The meta-GGA r²SCAN took a single point at each one's top, and relaxed the ends of the lowest 2, with all atoms free in a fixed lattice. It ran a climbing-image nudged elastic band of five inner images on 1 of them. That path dipped under an end, so it was run again from the dip. The screened hybrid HSE06 then relaxed that route's ends and band again. The values in the double range-separated hybrid HISS are single points on HSE06's structures. A charge's periodic images are removed by this study's own solution of Komsa and Pasquarello's model for layered dielectrics. A band edge is the bulk's in the same functional, lined up by the potential in its layer. Every functional's start, top and end were solved with a search for lower electronic states. This is one step at one site of one model, and another mechanism can be lower. The energies have no vibrations, tunnelling or temperature.", "known_errors": "Against 10 measured activation energies of H₂'s reaction with dangling bonds and of the H's loss, with zero-point terms, HSE06 was 0.35 eV off on average (16% of their size). That missed our marks, but beat predicting no change between like cases. The others' mean misses were: HISS 0.36 eV (17%), r²SCAN 0.39 eV (18%). At the Si and Ge of a channel, its barriers counted from H₂ in the gas were on average 0.33 eV too low (21%), and its energies to free an H atom 0.48 eV too high (18%). Some of the measured barriers count from H₂ dissolved in the oxide, which could move that first error by 0.1 eV (6%) either way. Those are all in Si, SiGe, SiC or SiO₂, and no other material's, passivant's or step's energy was checked. In 162 cases drawn at random, a wider search from another seed found a top over 0.1 eV lower in r²SCAN for 11, by up to 1.05 eV (65% of its barrier). In 124 cases, VASP's r²SCAN barrier on the same structures differed by 0.01 eV on average (0.9%).", "conventions": "The reaction energy is the end's less the start's. Each is this route's own local minimum, with the reactants or the products side by side, and their lowest form can lie well under it. Atoms keep their numbers in the clean stack, but for added ones and the site's own H, which follow those, and z runs across the layers. Each near atom is given in one periodic image, so a bond may cross the cell's edge. An IAO charge is an atom's charge in our DFT code's intrinsic atomic orbitals. This thin cell's gap is wider than the bulk's, so it can hold a carrier on atoms that it would leave in a thick layer.", "bonds_in_HSE06": {"broken": ["Hf1–O79", "Hf3–H226", "Hf6–H226", "Hf24–H226", "Hf33–O195"], "formed": ["Hf6–O79", "Hf33–H226", "O195–H226"]}, "barrier_eV": {"HSE06": 3.09, "HISS": 3.34, "r²SCAN": 3.21}, "reverse_barrier_eV": {"HSE06": 0.28, "HISS": 0.31, "r²SCAN": 0.3}, "reaction_energy_eV": {"HSE06": 2.81, "HISS": 3.03, "r²SCAN": 2.91}, "agreement_of_the_functionals": {"spread_of_the_barrier": "0.25 eV, or 8% of HSE06's barrier", "all_give_the_reaction_energy_one_sign": true}, "paths": {"HSE06": {"distance_along_it_angstrom": [0.0, 1.0, 1.95, 3.0, 4.07, 5.02, 5.87], "uncorrected_energy_eV": [0.0, 0.0, 0.02, 1.33, 3.1, 2.81, 2.78], "lengths_angstrom": {"Hf1–O79": [2.28, 2.97, 3.09, 3.17, 3.09, 3.12, 3.17], "Hf3–H226": [2.12, 2.09, 2.09, 2.8, 3.7, 4.51, 4.55], "Hf6–O79": [3.21, 2.34, 2.26, 2.24, 2.23, 2.22, 2.22], "Hf6–H226": [2.34, 2.33, 2.39, 2.45, 2.76, 3.08, 3.09], "Hf24–H226": [2.14, 2.05, 2.04, 1.98, 2.26, 2.46, 2.48], "Hf33–O195": [2.35, 2.32, 2.34, 2.43, 2.71, 2.62, 2.67], "Hf33–H226": [3.69, 3.5, 3.46, 2.79, 2.32, 2.3, 2.33], "O195–H226": [2.74, 2.57, 2.51, 1.82, 0.98, 1.0, 1.0]}}, "r²SCAN": {"distance_along_it_angstrom": [0.0, 1.14, 1.81, 2.75, 3.69, 4.32, 4.9], "uncorrected_energy_eV": [0.0, -0.01, 0.08, 1.75, 3.22, 2.98, 2.89], "lengths_angstrom": {"Hf1–O79": [2.28, 3.06, 3.14, 3.17, 3.11, 3.12, 3.18], "Hf3–H226": [2.11, 2.09, 2.18, 2.96, 3.75, 4.32, 4.57], "Hf6–O79": [3.21, 2.26, 2.25, 2.24, 2.22, 2.21, 2.21], "Hf6–H226": [2.33, 2.34, 2.33, 2.45, 2.76, 2.96, 3.09], "Hf24–H226": [2.13, 2.03, 2.04, 1.98, 2.25, 2.4, 2.47], "Hf33–O195": [2.34, 2.32, 2.4, 2.51, 2.72, 2.71, 2.66], "Hf33–H226": [3.7, 3.49, 3.34, 2.71, 2.32, 2.28, 2.32], "O195–H226": [2.74, 2.56, 2.42, 1.71, 0.99, 0.99, 1.01]}}}, "hydrogen's_vibrations_in_r²SCAN": {"moving_atoms_with_all_others_held": ["H226"], "harmonic_modes_per_cm": {"start": [838, 932, 1367], "top": ["492i", 1195, 3062], "end": [891, 1296, 2777]}, "zero_point_energy_to_add_eV": {"barrier": {"H": 0.069, "D": 0.049}, "reverse_barrier": {"H": -0.044, "D": -0.031}, "reaction_energy": {"H": 0.113, "D": 0.08}}}, "rates": {"about": "Estimates as (kT/h) exp(−barrier/kT), with any zero-point term above, and with no entropy or tunnelling. They are for atoms that already lie as at that end, so the supply of a reactant isn't in them. A barrier under 0.15 eV has none, nor has a path with no top between its ends, or an end that is held or that lies over a dip. The isotope ratio is from the harmonic partition functions of the modes above. An error of 0.1 eV is a factor of 18 at 125 °C, and of 6 at 400 °C.", "forward at 125 °C": {"log10_per_second": {"HSE06": -27.1, "HISS": -30.2, "r²SCAN": -28.6}, "spread_in_decades": 3.1, "rate_over_that_with_D_for_every_moving_H": 0.6}, "forward at 400 °C": {"log10_per_second": {"HSE06": -10.5, "HISS": -12.4, "r²SCAN": -11.4}, "spread_in_decades": 1.9, "rate_over_that_with_D_for_every_moving_H": 0.9}, "reverse at 125 °C": {"log10_per_second": {"HSE06": 9.9, "HISS": 9.6, "r²SCAN": 9.7}, "spread_in_decades": 0.3, "rate_over_that_with_D_for_every_moving_H": 1.5}, "reverse at 400 °C": {"log10_per_second": {"HSE06": 11.4, "HISS": 11.2, "r²SCAN": 11.2}, "spread_in_decades": 0.2, "rate_over_that_with_D_for_every_moving_H": 1.4}}, "electrons_in_HSE06": {"gap of amorphous HfO₂, eV": 5.55, "start": {"iao_charges": {"H226": -0.38, "Hf3": 1.5, "Hf24": 1.58, "Hf6": 1.56, "O195": -0.82}, "localised orbitals over the valence edge of amorphous HfO₂": [{"eV": -0.42, "spin": "both", "filling": 1.0, "largest_shares": {"O107": 0.19, "H226": 0.18, "O106": 0.12, "O79": 0.05}}, {"eV": 5.42, "spin": "both", "filling": 0.0, "largest_shares": {"Hf6": 0.17, "Hf34": 0.06, "Hf3": 0.05, "Hf33": 0.04}}]}, "top": {"iao_charges": {"H226": 0.3, "Hf3": 1.34, "Hf24": 1.36, "Hf6": 1.42, "O195": -0.76}, "localised orbitals over the valence edge of amorphous HfO₂": [{"eV": 3.01, "spin": "both", "filling": 1.0, "largest_shares": {"Hf24": 0.17, "Hf3": 0.17, "H226": 0.17, "Hf6": 0.09}}, {"eV": 5.55, "spin": "both", "filling": 0.0, "largest_shares": {"Hf3": 0.1, "Hf20": 0.1, "Hf6": 0.06, "H226": 0.04}}]}, "end": {"iao_charges": {"H226": 0.36, "Hf3": 1.33, "Hf24": 1.38, "Hf6": 1.49, "O195": -0.76}, "localised orbitals over the valence edge of amorphous HfO₂": [{"eV": 2.9, "spin": "both", "filling": 1.0, "largest_shares": {"Hf24": 0.19, "Hf3": 0.19, "Hf20": 0.15, "Hf6": 0.06}}]}}, "ends_in_HSE06": {"start": [{"atom": "H226", "bonds_angstrom": {"Hf3": 2.116, "Hf24": 2.136, "Hf6": 2.339}, "bond_angles_degrees": [104.7, 118.1, 135.9]}, {"atom": "Hf3", "bonds_angstrom": {"O78": 1.957, "O79": 2.013, "O120": 2.057, "H226": 2.116, "O109": 2.18, "O114": 2.236}}, {"atom": "Hf24", "bonds_angstrom": {"O72": 1.923, "O222": 1.998, "O162": 2.079, "O191": 2.111, "H226": 2.136, "O195": 2.206}}, {"atom": "Hf6", "bonds_angstrom": {"O107": 2.014, "O119": 2.068, "O171": 2.116, "O98": 2.138, "O77": 2.159, "O191": 2.301, "H226": 2.339}}, {"atom": "O195", "bonds_angstrom": {"Hf20": 2.167, "Hf24": 2.206, "Hf10": 2.27, "Hf33": 2.345}, "bond_angles_degrees": [89.7, 98.5, 99.1, 105.4, 128.1, 131.1]}], "end": [{"atom": "H226", "bonds_angstrom": {"O195": 0.999, "Hf33": 2.328}, "bond_angles_degrees": [98.8]}, {"atom": "Hf3", "bonds_angstrom": {"O78": 1.999, "O79": 2.011, "O120": 2.099, "O109": 2.125, "O114": 2.306}}, {"atom": "Hf24", "bonds_angstrom": {"O72": 1.952, "O222": 1.995, "O162": 2.007, "O191": 2.116, "O195": 2.358}}, {"atom": "Hf6", "bonds_angstrom": {"O107": 2.043, "O119": 2.148, "O98": 2.15, "O171": 2.153, "O79": 2.216, "O77": 2.311, "O191": 2.329}}, {"atom": "O195", "bonds_angstrom": {"H226": 0.999, "Hf10": 2.221, "Hf20": 2.275, "Hf24": 2.358}, "bond_angles_degrees": [85.2, 86.7, 100.1, 110.9, 139.2, 141.4]}]}, "near_atoms_in_HSE06_angstrom": {"start": {"H226": [-2.06, -0.15, -0.27], "O195": [0.51, 0.65, 0.24], "O77": [0.72, -2.1, -0.28], "Hf24": [-1.14, 0.18, 1.63], "Hf33": [1.37, -0.54, -1.59], "O106": [0.51, 1.37, -2.23], "O107": [-0.61, -0.89, -2.19], "Hf20": [-0.3, 2.49, -0.59], "Hf6": [-1.34, -2.27, -0.92], "O191": [-1.51, -1.88, 1.34], "O222": [-1.42, 2.1, 1.18], "O215": [3.01, -0.41, -0.2], "Hf10": [2.6, 1.37, 0.74], "O72": [0.06, 0.08, 3.14], "O91": [1.49, 3.06, 0.33], "O161": [1.89, -1.62, 2.3], "O109": [-1.99, 2.14, -1.88], "Si126": [1.63, -0.33, 3.22], "O179": [2.47, 0.91, 2.6], "Hf23": [1.66, -3.17, 1.14], "Hf3": [-3.61, 0.77, -1.38], "O79": [-4.32, -1.09, -1.09], "O162": [-3.02, 0.36, 2.49], "O120": [-2.99, 0.13, -3.23], "O114": [-4.01, 2.03, 0.43], "Hf1": [4.74, -1.75, -0.08]}, "top, those over 0.1 Å from the start": {"H226": [0.0, 0.0, 0.0], "O195": [0.52, 0.71, 0.44], "O77": [0.63, -1.98, -0.25], "Hf24": [-1.36, 0.25, 1.79], "Hf33": [1.42, -0.65, -1.72], "O106": [0.53, 1.33, -2.1], "O107": [-0.54, -0.93, -2.33], "Hf20": [-0.41, 2.53, -0.48], "Hf6": [-1.52, -2.1, -0.95], "O191": [-1.63, -1.82, 1.4], "O222": [-1.42, 2.23, 1.41], "O109": [-1.97, 2.26, -1.89], "O179": [2.53, 0.88, 2.52], "Hf23": [1.52, -3.15, 1.15], "Hf3": [-3.38, 0.79, -1.28], "O79": [-3.57, -1.21, -1.07], "O162": [-3.18, 0.36, 2.61], "O120": [-2.88, 0.23, -3.23], "O114": [-3.97, 2.11, 0.52], "Hf1": [4.61, -1.8, 0.01]}, "end, those over 0.1 Å from the start": {"H226": [0.62, -0.45, 0.44], "O195": [0.59, 0.55, 0.51], "O77": [0.65, -1.96, -0.21], "Hf24": [-1.36, 0.21, 1.79], "Hf33": [1.39, -0.64, -1.75], "O106": [0.49, 1.28, -2.09], "O107": [-0.57, -0.96, -2.32], "Hf20": [-0.5, 2.3, -0.45], "Hf6": [-1.52, -2.17, -0.97], "O191": [-1.62, -1.84, 1.33], "O222": [-1.39, 2.18, 1.5], "Hf10": [2.64, 1.4, 0.65], "O91": [1.39, 2.97, 0.22], "O179": [2.54, 0.88, 2.51], "Hf23": [1.51, -3.21, 1.18], "Hf3": [-3.41, 0.77, -1.3], "O79": [-3.52, -1.23, -1.07], "O162": [-3.19, 0.28, 2.59], "O114": [-3.96, 2.09, 0.5], "Hf1": [4.56, -1.81, 0.01]}}, "other_routes_in_r²SCAN": ["Its end relaxed to the start's bonds, or most of the way."], "run_times": ["r²SCAN relaxation in our DFT code (225 atoms): 109 s on 16 vCPUs (AMD EPYC).", "r²SCAN single point with a search for lower states in our DFT code, 4 runs (225 atoms): 203 to 1,644 s each on 16 vCPUs (AMD EPYC, Intel Xeon).", "sketches of the reaction's routes from a model of springs: 3 s on 2 vCPUs (AMD EPYC).", "searches for saddles and their ends with a learned potential, and not DFT (225 atoms): 18 s on one shared H100.", "r²SCAN single point in our DFT code, 4 runs (225 atoms): 52 to 401 s each on 16 vCPUs (AMD EPYC, Intel Xeon).", "r²SCAN relaxation of a reaction's end in our DFT code, 6 runs (225 atoms): 181 to 519 s each on 16 vCPUs (AMD EPYC, Intel Xeon, Intel Xeon 6975P-C).", "r²SCAN elastic band in our DFT code, 2 runs (225 atoms): 1,190 to 1,991 s each on 16 vCPUs (Intel Xeon 6975P-C).", "HSE06 relaxation in our DFT code (225 atoms): 633 s on 16 vCPUs (AMD EPYC).", "HSE06 single point with a search for lower states in our DFT code (225 atoms): 48 s on one H200.", "HSE06 relaxation of a reaction's end in our DFT code, 2 runs (225 atoms): 871 to 1,668 s each on 16 vCPUs (Intel Xeon).", "HSE06 elastic band in our DFT code (225 atoms): 10,493 s on 32 vCPUs (Intel Xeon).", "HSE06 single point with a search for lower states in our DFT code, 3 runs (225 atoms): 1,097 to 2,786 s each on 32 vCPUs (AMD EPYC, AMD EPYC 9755).", "HISS single point with a search for lower states in our DFT code, 3 runs (225 atoms): 1,205 to 3,340 s each on 32 vCPUs (AMD EPYC, AMD EPYC 9755, Intel Xeon).", "HISS single point with a search for lower states in our DFT code (225 atoms): 75 s on one H200.", "r²SCAN displacements of hydrogen in our DFT code, 3 runs (225 atoms): 239 to 748 s each on 16 vCPUs (AMD EPYC, Intel Xeon, Intel Xeon 6975P-C)."]}